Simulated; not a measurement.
{"formula": "NiScF5", "space_group": "C2/c", "property": "phonon spectrum", "method": {"name": "harmonic phonons by finite displacements in r²SCAN+U", "program": "The DFT code for the forces and phonopy 4.13 for the interpolation, with our own scripts for the force constants and sums", "known_error": "In our tests of r²SCAN on magnetic insulators, mostly with a U, the highest optical frequency at Γ, without any longitudinal shift, was typically 1% from the measured one and at worst 35% (17 crystals), and the entropy, which lacks the spins' part, up to 22% too low (4)."}, "notes": ["The force constants are from frozen waves at 6 distinct wavevectors, on a superlattice that is at least 10 Å across.", "The LO–TO splitting is from Born charges and ε∞ found by perturbation theory with PBEsol+U, on the crystal as relaxed in PBEsol+U, with a U of 6.2 eV on Ni, so the longitudinal modes and the highest frequency are less sure than the rest.", "The optical frequencies at Γ are without the shift of the longitudinal modes.", "The sums over the modes are given whether or not the crystal survives to each temperature, and leave out anharmonicity, thermal expansion and the spins' part.", "An instability between the calculated wavevectors could be missed, as could a weak one to a uniform strain.", "The Debye temperature is that of a Debye spectrum with the same mean frequency, and can lie far from the usual one, which rests on the sound waves.", "The dispersion's lines are in the reciprocal axes of the conventional cell, and run from Γ up to the wave that doubles the primitive cell. A point with * is interpolated, which is least sure for the lowest branches, and can make a real mode imaginary. At ζ = 0 the longitudinal modes have their shift for that direction.", "Wavevectors q are in the reciprocal axes of the conventional cell.", "The remaining notes are on the crystal's structure and ground state.", "In our tests on five chlorides and bromides, the gap in r²SCAN with a U was up to 1.5 eV too narrow. We have tested no fluoride, whose gap may be several eV too narrow.", "r²SCAN+U can choose the wrong magnetic order, or give one to a crystal that really has none."], "structure": {"cell": {"a": 8.583, "b": 6.365, "c": 7.179, "beta": 114.25}, "sites": [["Ni", "4a", 0, 0, 0], ["Sc", "4e", 0, 0.4524, 0.25], ["F", "4e", 0, 0.1243, 0.25], ["F", "8f", 0.0123, 0.3158, 0.9576], ["F", "8f", 0.2501, 0.4647, 0.3671]], "relaxed_in": "r²SCAN+U (U = 2.4 eV on Ni)", "starting_structure": "a calculated one from the Alexandria database"}, "values": {"has_imaginary_modes": false, "highest_frequency_cm-1": 711, "optical_frequencies_at_gamma_cm-1": [56, 78, 109, 120, 124, 140, 160, 162, 174, 186, 194, 203, 208, 220, 221, 225, 231, 249, 253, 255, 261, 266, 286, 290, 344, 351, 352, 390, 397, 402, 424, 455, 460, 500, 539, 545, 581, 585, 614], "highest_longitudinal_frequency_at_gamma_cm-1": 711, "frequencies_at_zone_boundary_cm-1": {"q = (1/2, 1/2, 0)": [40, 88, 103, 106, 108, 118, 134, 139, 160, 160, 165, 181, 183, 185, 191, 194, 196, 202, 213, 213, 224, 235, 237, 263, 284, 285, 318, 345, 347, 374, 378, 418, 428, 449, 453, 474, 522, 539, 550, 592, 598, 651], "q = (1, 0, 0)": [69, 77, 92, 106, 111, 120, 125, 138, 153, 158, 166, 175, 186, 191, 197, 204, 207, 213, 218, 220, 221, 230, 260, 261, 263, 285, 292, 344, 361, 393, 397, 404, 415, 424, 471, 496, 504, 543, 560, 578, 604, 612], "q = (1/2, 1/2, 1/2)": [77, 96, 107, 108, 111, 120, 126, 133, 149, 151, 161, 164, 179, 184, 189, 194, 207, 208, 233, 233, 237, 240, 249, 254, 284, 302, 322, 333, 336, 343, 407, 412, 443, 444, 463, 463, 516, 528, 566, 581, 613, 626], "q = (0, 0, 1/2)": [81, 81, 90, 90, 92, 92, 107, 107, 143, 143, 157, 157, 177, 177, 211, 211, 220, 220, 244, 244, 248, 248, 289, 289, 299, 299, 314, 314, 328, 328, 393, 393, 445, 445, 457, 457, 517, 517, 586, 586, 618, 618], "q = (1, 0, 1/2)": [104, 104, 108, 108, 128, 128, 142, 142, 158, 158, 170, 170, 176, 176, 188, 188, 199, 199, 218, 218, 229, 229, 255, 255, 297, 297, 328, 328, 352, 352, 401, 401, 441, 441, 455, 455, 531, 531, 566, 566, 621, 621]}, "dispersion_cm-1": {"(ζ, 0, 0)": {"ζ = 0": [0, 0, 0, 56, 78, 109, 120, 124, 140, 160, 162, 174, 187, 194, 203, 208, 221, 223, 225, 231, 249, 255, 261, 266, 281, 286, 290, 344, 351, 352, 390, 397, 402, 424, 455, 460, 500, 543, 581, 585, 614, 711], "ζ = 1/2*": [48, 52, 68, 106, 106, 111, 119, 144, 147, 158, 161, 165, 177, 182, 196, 202, 207, 215, 226, 227, 235, 249, 257, 259, 279, 291, 323, 343, 350, 358, 397, 403, 404, 424, 458, 467, 535, 544, 545, 578, 608, 676], "ζ = 1": [69, 77, 92, 106, 111, 120, 125, 138, 153, 158, 166, 175, 186, 191, 197, 204, 207, 213, 218, 220, 221, 230, 260, 261, 263, 285, 292, 344, 361, 393, 397, 404, 415, 424, 471, 496, 504, 543, 560, 578, 604, 612]}, "(0, ζ, 0)": {"ζ = 0": [0, 0, 0, 56, 78, 109, 119, 124, 140, 160, 162, 187, 187, 194, 203, 213, 220, 221, 225, 248, 250, 253, 255, 261, 266, 286, 290, 344, 351, 354, 390, 397, 424, 448, 455, 500, 539, 545, 546, 585, 606, 614], "ζ = 1/2*": [79, 81, 91, 109, 110, 111, 138, 140, 141, 153, 153, 180, 185, 187, 192, 198, 203, 215, 221, 232, 242, 243, 245, 248, 258, 262, 284, 350, 371, 374, 380, 409, 434, 448, 467, 495, 532, 547, 556, 577, 597, 614], "ζ = 1": [69, 77, 92, 106, 111, 120, 125, 138, 153, 158, 166, 175, 186, 191, 197, 204, 207, 213, 218, 220, 221, 230, 260, 261, 263, 285, 292, 344, 361, 393, 397, 404, 415, 424, 471, 496, 504, 543, 560, 578, 604, 612]}, "(0, 0, ζ)": {"ζ = 0": [0, 0, 0, 56, 78, 109, 122, 124, 160, 161, 174, 185, 194, 199, 203, 208, 221, 225, 225, 231, 249, 254, 261, 266, 286, 289, 290, 344, 351, 352, 390, 402, 424, 452, 455, 460, 500, 545, 581, 585, 614, 616], "ζ = 1/4*": [42, 54, 65, 80, 82, 104, 111, 123, 135, 161, 171, 178, 179, 184, 195, 211, 226, 229, 231, 237, 249, 259, 280, 281, 286, 289, 296, 324, 342, 348, 390, 399, 434, 449, 458, 458, 505, 534, 583, 587, 616, 617], "ζ = 1/2": [81, 81, 90, 90, 92, 92, 107, 107, 143, 143, 157, 157, 177, 177, 211, 211, 220, 220, 244, 244, 248, 248, 289, 289, 299, 299, 314, 314, 328, 328, 393, 393, 445, 445, 457, 457, 517, 517, 586, 586, 618, 618]}}, "density_of_states": {"bin_width_cm-1": 40, "percent_of_modes": [0, 3, 10, 12, 13, 13, 9, 5, 6, 3, 5, 6, 2, 5, 4, 4, 1, 0]}, "mean_frequency_cm-1": 287, "mean_frequency_by_element_cm-1": {"Ni": 244, "Sc": 295, "F": 294}, "debye_temperature_of_the_mean_frequency_K": 551, "widest_gap_cm-1": 0, "zero_point_energy_meV_per_atom": 53.4, "vibrational_free_energy_meV_per_atom": {"50 K": 53, "100 K": 51, "200 K": 40, "298 K": 20, "600 K": -79, "1000 K": -269}, "vibrational_entropy_J_per_K_mol_atoms": {"50 K": 1.4, "100 K": 6.0, "200 K": 15.5, "298 K": 23.2, "600 K": 39.0, "1000 K": 51.3}, "isochoric_heat_capacity_J_per_K_mol_atoms": {"50 K": 3.6, "100 K": 10.0, "200 K": 17.5, "298 K": 20.8, "600 K": 23.7, "1000 K": 24.5}, "isochoric_specific_heat_at_298_K_J_per_g_K": 0.733, "mean_on_site_force_constant_N_per_m": {"Ni": 252, "Sc": 288, "F": 128}, "rms_displacement_along_one_axis_at_298_K_Å": {"Ni": 0.072, "Sc": 0.076, "F": 0.117}, "rms_displacement_along_one_axis_at_0_K_Å": {"Ni": 0.039, "Sc": 0.042, "F": 0.066}, "rms_displacement_by_axis_at_298_K_Å": {"Ni": {"a": 0.069, "b": 0.075, "c": 0.074}, "Sc": {"a": 0.069, "b": 0.076, "c": 0.085}, "F": {"a": 0.117, "b": 0.114, "c": 0.122}}}, "ground_state": {"method": "r²SCAN+U", "program": "dft", "energy_above_hull_meV_per_atom": 44, "magnetic_order": "antiferromagnetic"}, "notes_on_the_results": {"notes": ["The zone's boundary is listed only where a wave doubles the cell. The softest mode there has 100% of its kinetic energy on F. F moves furthest.", "The spectrum has no gap wider than 6 cm⁻¹.", "The forces are those of its calculated antiferromagnetic order at 0 K."]}, "run_times": {"this_property": ["r²SCAN+U single point, 107 runs (spin-polarised): from 9 s (14 atoms, 72 k-points) to 79 s (28 atoms, 36 k-points) on 16 vCPUs, summing to 65 min.", "PBEsol+U single point (14 atoms, 60 k-points, spin-polarised): 18 s on 4 vCPUs (Intel Xeon).", "PBEsol+U single point (14 atoms, 245 k-points, spin-polarised): 18 s on 16 vCPUs (Intel Xeon).", "PBEsol+U relaxation (14 atoms, 60 k-points, spin-polarised, 5 steps): 12 s on 16 vCPUs (Intel Xeon).", "PBEsol+U single point with band energies, 2 runs (14 atoms, 245 k-points, spin-polarised): 10 s (bands at 69 k-points) and 38 s (bands at 186 k-points) on 16 vCPUs.", "PBEsol+U DFPT permittivity and Born charges with their ground state (14 atoms, 60 k-points, further k-points of its own for the field's response, spin-polarised): 73 s on 16 vCPUs (Intel Xeon).", "phonopy, phonon spectrum and thermal properties from given force constants (14 atoms): 4 s on 4 vCPUs (AMD EPYC).", "phonopy, phonon density of states from given force constants (14 atoms): 2 s on 4 vCPUs (AMD EPYC).", "phonopy, phonon dispersion from given force constants (14 atoms): 2 s on 4 vCPUs (AMD EPYC).", "Together these used 18 vCPU-hours."]}}